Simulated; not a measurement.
{"formula": "AgGaO2", "space_group": "R-3m", "property": "surface energy and band edges", "of": {"face": "(0 1 -1 5)", "termination": "half a plane of Ag, with O at 0.93 Å beneath it as cut"}, "method": {"name": "r²SCAN on a slab, with HSE06 for the band edges that are marked so", "program": "dft", "known_error": "In our tests on ten faces, ionisation energies were on average 0.4 eV off in HSE06 and 0.8 in r²SCAN, and up to 1.1 and 1.7 too low (MgO), and seven faces' affinities 0.3 and 0.4 eV off on average, and up to 0.9 and 1.2; the surface energy is untested."}, "notes": ["The cut leaves half of one plane on each side, and a face that ends in a whole plane can have very different values.", "The cut breaks 13.3 Ag–Ag (2.98 Å), 8.9 Ga–O (1.99 Å) and 4.4 Ag–O (2.10 Å) bonds per nm², for the two new faces together.", "The Ag–Ag pairs were taken for bonds by their distances alone. Here those atoms are at most weakly bonded to each other, so those pairs are better read as contacts.", "The slab is bare and stoichiometric. A learned potential (PET-OMat) chose its cut and starting positions, from which r²SCAN relaxed it, with its middle held. A reconstruction may have been missed.", "The remaining notes are on the crystal's structure and ground state.", "r²SCAN puts Cu's and Ag's filled d levels too high, so such a compound's gap is typically 0.8 to 1.5 eV too narrow, and can close."], "structure": {"cell": {"a": 2.984, "c": 18.626}, "sites": [["Ag", "3a", 0, 0, 0], ["Ga", "3b", 0, 0, 0.5], ["O", "6c", 0, 0, 0.1128]], "relaxed_in": "r²SCAN", "starting_structure": "a calculated one from the Open Quantum Materials Database", "slab": {"atoms": 80, "thickness_A": 21.2, "surface_cell": {"a": 5.97, "b": 7.7, "gamma": 78.8}}}, "values": {"surface_energy_J_per_m2": 1.16, "ionisation_energy_eV": 4.96, "electron_affinity_eV": 3.87, "ionisation_energy_hse06_eV": 5.46, "electron_affinity_hse06_eV": 3.44, "gap_at_face_eV": 1.1, "tensile_surface_stress_averaged_over_directions_N_per_m": 1.1, "outer_atoms_move_out_from_slab_middle_A": {"Ag": -0.33}}, "ground_state": {"method": "r²SCAN", "program": "dft", "energy_above_hull_meV_per_atom": 0, "magnetic_order": "none"}, "run_times": {"this_property": ["The learned potential PET-OMat, first guess at the structure, which DFT may not use (4 atoms): 12 s on 4 vCPUs (Intel Xeon).", "The learned potential PET-OMat, screening and relaxations of candidate slabs, 3 runs (at most 128 atoms): from 28 s (1 face) to 3.4 min (12 faces) on 16 vCPUs (AMD EPYC), summing to 5.5 min.", "r²SCAN relaxation in a fixed cell, 6 runs (cell with vacuum): from 24 s (24 atoms, 18 k-points, 3 steps) to 5.7 min (80 atoms, 9 k-points, 4 steps) on 16 vCPUs, summing to 10 min.", "r²SCAN single point, 7 runs: from 4 s (4 atoms, 272 k-points) to 32 s (28 atoms, 16 k-points, cell with vacuum) on 4 vCPUs, summing to 2.1 min.", "r²SCAN single point, 5 runs (cell with vacuum): from 22 s (36 atoms, 28 k-points) to 1.7 min (80 atoms, 12 k-points) on 16 vCPUs, summing to 4.1 min.", "r²SCAN single point with band energies, 3 runs (cell with vacuum): from 61 s (44 atoms, 16 k-points, bands at 29 k-points) to 6.2 min (80 atoms, 12 k-points, bands at 29 k-points) on 16 vCPUs, summing to 8.3 min.", "r²SCAN single point with band energies, 2 runs (4 atoms, bands at 1 k-point): 2 s (432 k-points) and 2 s (196 k-points) on 4 vCPUs (AMD EPYC).", "HSE06 single point, 4 runs: from 13 s (4 atoms, 432 k-points) to 63 min (56 atoms, 6 k-points, cell with vacuum) on 16 vCPUs, summing to 66 min.", "Together these used 25 vCPU-hours.", "These runs were for 3 cuts of its faces together."]}}